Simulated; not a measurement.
{"formula": "BaAs2S4", "space_group": "Cc", "property": "orbital make-up of the electronic states", "method": {"name": "r²SCAN+rVV10, with Löwdin's projections of the states", "program": "our DFT code", "known_error": "In our tests on 61 crystals, our DFT code and VASP agreed within 0.05 eV on a centre and 1 point on a share nine times in ten, but another choice of orbitals often changes a share by 10 to 60% of itself, and typically moves a centre by 0.1 eV, or by 0.3 for an early metal's d and 0.7 for a metal's p."}, "notes": ["Our DFT code projects the states on free atoms' orbitals, made orthogonal by Löwdin's method, and our own script averages over energy, so counts and shares are approximate.", "A shell's centre is the mean energy of the middle 80% of its filled states, over all its element's atoms, and its marks are the means around their 10% and 90% points. Its count includes its share of the bonds, so a formally empty shell has one too.", "Energies are from the valence-band top, and states are counted down to −17 eV. A shell may have gaps between its marks, so its centre is a mean and needn't be a level. Weight in a distant band can pull a mark far out, and the centre too.", "The shares of the highest filled and the lowest empty state are means over any states that are degenerate with them. Those within 0.3 eV can differ, since a flatter band nearby can outweigh that state.", "The rest of the states lies in shells that aren't named, such as most elements' outer s, or in no orbital, as between the atoms. Most metals' empty p shells aren't projected on, so their neighbours' counts and shares take in part of that weight.", "The empty d shell of Ba is projected on for the shares, and not for the counts.", "The d shell of Ba is wide enough to take in part of the neighbours' states, so its weight in the filled states can be too high.", "These states are calculated without spin–orbit coupling, which would split Ba 5p.", "The remaining notes are on the crystal's structure and ground state.", "The gap in r²SCAN+rVV10 is typically 20 to 30% too narrow, by our tests."], "values": {"filled_shells": {"Ba 5p": {"electrons_per_atom": 6.0, "centre_eV": -12.26, "lower_mark_eV": -12.9, "upper_mark_eV": -11.7}, "As 4s": {"electrons_per_atom": 1.8, "centre_eV": -10.14, "lower_mark_eV": -15.0, "upper_mark_eV": -2.1}, "As 4p": {"electrons_per_atom": 2.7, "centre_eV": null, "lower_mark_eV": null, "upper_mark_eV": -1.3}, "S 3p": {"electrons_per_atom": 4.7, "centre_eV": -2.17, "lower_mark_eV": -5.8, "upper_mark_eV": -0.4}}, "shares_within_0.3_eV_of_the_valence_band_top_percent": {"S 3p": 84, "As 4p": 7, "As 4s": 5, "Ba 5d": 2, "the rest": 2}, "shares_within_0.3_eV_of_the_conduction_band_bottom_percent": {"As 4p": 45, "S 3p": 26, "Ba 5d": 11, "As 4s": 4, "the rest": 13}, "shares_of_the_highest_filled_state_percent": {"S 3p": 77, "As 4p": 13, "As 4s": 6, "Ba 5d": 1, "the rest": 3}, "shares_of_the_lowest_empty_state_percent": {"As 4p": 52, "S 3p": 32, "As 4s": 4, "Ba 5d": 1, "the rest": 11}}, "structure": {"cell": {"a": 9.706, "b": 8.267, "c": 10.197, "beta": 112.92}, "sites": [["Ba", "4a", 0, 0.1268, 0], ["As", "4a", 0.0673, 0.4529, 0.7644], ["As", "4a", 0.3355, 0.1572, 0.8819], ["S", "4a", 0.0908, 0.1808, 0.7211], ["S", "4a", 0.2044, 0.4471, 0.9933], ["S", "4a", 0.3328, 0.0936, 0.2663], ["S", "4a", 0.4635, 0.3152, 0.8005]], "relaxed_in": "r²SCAN+rVV10", "starting_structure": "a calculated one from the Alexandria database"}, "ground_state": {"method": "r²SCAN+rVV10", "program": "our DFT code", "energy_above_hull_meV_per_atom": 58, "magnetic_order": "none"}, "notes_on_the_results": {"notes": ["Part of As 4p lies far down, among the s bands, which pull its lower mark down to −12.3 eV, and can pull its centre too, which comes out at −4.42 eV, so neither is given as a value.", "The highest energy at which Ba 5p holds most of the states is −11.58 eV, and the next band begins 1.50 eV above that.", "The remaining notes are on the crystal's structure and ground state.", "The crystal lies 58 meV per atom above another structure of this formula, one built by analogy with a form of BaSb₂S₄, in space group P2_1/c."]}, "run_times": {"this_property": ["Our DFT code, r²SCAN+rVV10 single point with density of states, 2 runs (14 atoms, 48 k-points, 486-point k-mesh for the density of states): 57 to 61 s each on 16 vCPUs (AMD EPYC).", "Of these, the runs added for the analysis of the shells (methods run: r²SCAN+rVV10) used 15 vCPU-minutes.", "Of these, the runs added for the analysis of the band edges (methods run: r²SCAN+rVV10) used 16 vCPU-minutes.", "A calculation may also rest on runs that weren't added for it."]}}